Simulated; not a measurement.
{"formula": "Ti2Pd2AlSb", "space_group": "I-42d", "property": "point defect", "of": {"defect": "Al vacancy"}, "method": {"name": "HSE06 supercell at one k-point, with the atoms held where r²SCAN left them after a search in PBEsol, and corrected for its size", "program": "VASP 6.6.1, with our DFT code for the band gap and the permittivities, and pydefect 0.10.1 for the correction"}, "notes": ["Charges from +3 to −3 were calculated, in a supercell of 60 atoms whose images lie 11.4 Å apart. There, at one mean-value k-point, away from Γ, VASP relaxed 17 defect structures with PBEsol, and then, with r²SCAN, the best at each charge that the defect held. A relaxation stops, often at its first step in the second functional, once it is predicted to gain under 4 meV more in the first or 8 meV in the second, and that gain is counted. One that runs out of steps may have up to 50 meV left. The size correction (after Kumagai and Oba) uses a static permittivity of 27 to 28 by axis.", "Each charge's spin was chosen at a k-point that splits degenerate levels, and in PBEsol unless another came close there, so a higher one may be the true one.", "The remaining notes are on the crystal's structure and ground state.", "In an intermetallic compound, boride, carbide or silicide of a transition metal, the gap in r²SCAN can be too wide as well as too narrow."], "caution": "Some of these results are doubtful; see the notes after them.", "structure": {"cell": {"a": 6.075, "c": 12.145}, "sites": [["Ti", "8c", 0, 0, 0.2448], ["Pd", "8d", 0.2383, 0.25, 0.125], ["Al", "4a", 0, 0, 0], ["Sb", "4b", 0, 0, 0.5]], "relaxed_in": "r²SCAN", "starting_structure": "a calculated one from the Open Quantum Materials Database"}, "values": {"host_band_gap_eV": 0.86, "stable_charges": null, "transition_levels": [{"charges": "+3/+2", "above_valence_band_eV": null, "below_conduction_band_eV": null}, {"charges": "+2/+1", "above_valence_band_eV": null, "below_conduction_band_eV": null}, {"charges": "+1/0", "above_valence_band_eV": null, "below_conduction_band_eV": null}, {"charges": "0/-1", "above_valence_band_eV": null, "below_conduction_band_eV": null}, {"charges": "-1/-2", "above_valence_band_eV": null, "below_conduction_band_eV": null}]}, "ground_state": {"method": "r²SCAN", "program": "our DFT code", "energy_above_hull_meV_per_atom": 59, "magnetic_order": "none"}, "notes_on_the_results": {"notes": ["VASP then ran HSE06 on seven of the defect's structures and on the perfect cell, with the atoms held. Those are the states that were stable in r²SCAN or might become so, and the hybrid hasn't tested any other charge. The valence-band top is the perfect cell's highest level, moved by r²SCAN's step from its k-point to the true top, and the gap of 0.9 eV is HSE06's by our DFT code. These values leave out spin–orbit coupling, which narrows the ground state's gap by 0.03 eV.", "As the Fermi level rises through the gap, the defect's charge seems to go from +3 to +2, then +1, then 0, then −1, then −2. (+3/+2) isn't settled, and came out 0.24 eV above the valence-band top and 0.62 eV below the conduction-band bottom. (+2/+1) isn't settled, and came out 0.26 eV above the valence-band top and 0.60 eV below the conduction-band bottom. (+1/0) isn't settled, and came out 0.34 eV above the valence-band top and 0.53 eV below the conduction-band bottom. (0/−1) isn't settled, and came out 0.72 eV above the valence-band top and 0.15 eV below the conduction-band bottom. (−1/−2) isn't settled, and came out 0.85 eV above the valence-band top and 0.02 eV below the conduction-band bottom.", "Counting from the valence-band top, the study from r²SCAN's energies, in the same gap, has (+3/+2) at 0.24 eV; (+2/+1) at 0.32 eV; (+1/0) at 0.43 eV; (0/−1) at 0.79 eV.", "At a charge of +1, with two unpaired electrons and 64% of the atoms' spin on four Ti, its 4 nearest Pd (at first 2.59 Å away) move about 0.05 Å inwards, and its 6 nearest Ti (at first 2.97 to 3.04 Å away) move about 0.05 Å outwards. At a charge of 0, with three unpaired electrons and 76% of the atoms' spin on six Ti, its 4 nearest Pd (at first 2.59 Å away) move by under 0.05 Å on average, and its 6 nearest Ti (at first 2.97 to 3.04 Å away) move by under 0.05 Å on average. At a charge of +2, with one unpaired electron and 48% of the atoms' spin on two Ti, its 4 nearest Pd (at first 2.59 Å away) move about 0.05 Å inwards, and its 6 nearest Ti (at first 2.97 to 3.04 Å away) move about 0.1 Å outwards. At a charge of −1, with two unpaired electrons and 79% of the atoms' spin on six Ti, its 4 nearest Pd (at first 2.59 Å away) move by under 0.05 Å on average, and its 6 nearest Ti (at first 2.97 to 3.04 Å away) move by under 0.05 Å on average. At a charge of +3, its 4 nearest Pd (at first 2.59 Å away) move about 0.1 Å inwards, and its 6 nearest Ti (at first 2.97 to 3.04 Å away) move about 0.1 Å outwards.", "At a charge of −2 the host's own atoms have taken moments in the hybrid, which the runs without spin lack. That can make it far too stable, so these levels and energies can't be trusted. That near the valence-band top, and at so high a charge, (+3/+2) and (+2/+1) may not lie in the gap at all, given the error of the correction for the cell's size. That near the conduction-band bottom, and at so high a charge, (−1/−2) may not lie in the gap at all, given the error of the correction for the cell's size."], "on_the_method": {"known_error": "This sort of defect wasn't checked systematically, but donors' levels deeper than 0.1 eV were 0.3 eV from measured ones on average, and anion vacancies' 0.5 eV."}}, "run_times": {"this_property": ["Our DFT code, r²SCAN single point (12 atoms, 75 k-points): 6 s on 4 vCPUs (AMD EPYC).", "Our DFT code, HSE06 single point with band energies (12 atoms, 75 k-points, bands at 2 k-points): 3.9 min on 16 vCPUs (Intel Xeon).", "Our DFT code, r²SCAN single point with band energies (12 atoms, 75 k-points, bands at 4 k-points): 15 s on 4 vCPUs (Intel Xeon).", "Our DFT code, r²SCAN DFPT Γ-point phonons, permittivity and Born charges with their ground state (12 atoms, 200 k-points, further k-points of its own for the field's response): 2.5 min on 16 vCPUs (Intel Xeon).", "pydefect, finite-size charge corrections, 26 runs: 1 to 3 s each on 4 vCPUs (AMD EPYC), summing to 52 s.", "Its runs, timed or not, include those on the perfect crystal, and the semilocal search for the defect's structures."]}}